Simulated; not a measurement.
{"material": "amorphous Zr₀.₇Mg₀.₃O₁.₇ on GaN", "family": "amorphous insulators on GaN and silicon carbide", "design": {"channel": "GaN", "host": "Zr", "guest": "Mg", "share": 0.3, "nitrogen": 0}, "what": "one cell of amorphous Zr₀.₇Mg₀.₃O₁.₇", "formula": "Mg12Zr28O68", "method": "Quenched from the melt with the learned potential PET-MAD, which also gave the vibrations, and relaxed with its cell in r²SCAN (our DFT code). The gap with vibrations is from one snapshot, so its difference from the gap at rest is noisy. A gap is at Γ. It passes over one filled level for every 20 anions, and up to as many empty ones that are spread over fewer than ten atoms. The optical permittivity is from r²SCAN in VASP.", "check_against_measurements": {"summary": "Barriers for holes were compared with 18 photoemission values from three groups, mostly of simple oxides on GaN. A change of insulator within one group's values was 0.63 eV off, against 1.03 eV for predicting no change, but among the metal oxides alone it was hardly better than predicting no change. Barriers for electrons failed the same check (1.6 eV off, no better than no change), and oxynitrides, the interface's own dipole and the other properties are unchecked.", "properties": {"barrier for holes": {"bar": "missed, with an error in a change of 0.63 eV, where 0.5 was allowed and predicting no change gives 1.03", "least_change_taken_as_resolved": "0.65 eV"}}, "failed": {"barrier for electrons": "an error in a change of 1.63 eV, against a bar of 0.50 and 1.60 for predicting no change"}}, "caveats": ["The hybrid's gaps of these glasses can miss those of real films by about 2 eV either way. Silica's is 9.9 eV against a measured 8.9 (Afanas'ev and Stesmans, 2000), and MgO's barriers on GaN are 2.3 eV for holes and 0.1 for electrons, against a measured 1.2 and 2.8 (Supardan and colleagues, 2019)."], "caution": "Some of these results are doubtful; see the notes after them.", "quench_ps": 13.8, "partly_crystallised": false, "density_g_cm3": 4.61, "optical_permittivity_zz": 3.971, "gap_ev": {"r2scan": 4.582, "hse06": 5.668, "dielectric_dependent_pbe0": 6.452, "dielectric_dependent_pbe0_with_vibrations": 5.858}, "cations": {"Mg": {"anions_around": 4.5, "median_bond_angstrom": 2.016}, "Zr": {"anions_around": 6.214, "median_bond_angstrom": 2.115}}, "largest_force_left_ev_angstrom": 0.054, "structure_from_learned_potential": {"lattice_angstrom": [[11.251, 0.0, 0.0], [0.0, 11.251, 0.0], [0.0, 0.0, 11.251]], "sites_fractional": [["O", 0.4711, 0.2113, 0.3285], ["O", 0.4387, 0.9655, 0.371], ["O", 0.2031, 0.4331, 0.8936], ["O", 0.6917, 0.1136, 0.7373], ["O", 0.8244, 0.2914, 0.6537], ["O", 0.1644, 0.7491, 0.1257], ["Zr", 0.2794, 0.9634, 0.297], ["Zr", 0.8359, 0.8306, 0.3315], ["Zr", 0.5188, 0.3161, 0.4641], ["O", 0.0905, 0.6591, 0.7837], ["Zr", 0.6692, 0.7283, 0.0946], ["O", 0.6663, 0.1649, 0.4545], ["O", 0.3374, 0.7621, 0.2903], ["Zr", 0.1414, 0.7039, 0.3054], ["Zr", 0.9572, 0.1751, 0.0494], ["O", 0.1166, 0.3441, 0.4632], ["Mg", 0.9383, 0.5568, 0.1874], ["Zr", 0.4433, 0.9885, 0.9959], ["O", 0.8877, 0.5187, 0.5704], ["O", 0.6368, 0.5615, 0.6164], ["Mg", 0.6773, 0.7522, 0.5751], ["Mg", 0.4455, 0.9031, 0.6797], ["Zr", 0.6959, 0.9312, 0.7831], ["O", 0.5151, 0.9821, 0.824], ["O", 0.5887, 0.3869, 0.0917], ["O", 0.2369, 0.3342, 0.2648], ["Zr", 0.3438, 0.7336, 0.1007], ["O", 0.3457, 0.3215, 0.0458], ["O", 0.5148, 0.0841, 0.1415], ["O", 0.5116, 0.7406, 0.5026], ["Mg", 0.3636, 0.2215, 0.191], ["O", 0.7973, 0.5932, 0.0993], ["O", 0.0469, 0.5191, 0.0524], ["O", 0.7161, 0.1689, 0.228], ["Zr", 0.7934, 0.1162, 0.5822], ["O", 0.1672, 0.9891, 0.6606], ["Mg", 0.1374, 0.911, 0.0521], ["O", 0.8037, 0.8339, 0.1542], ["O", 0.9132, 0.2228, 0.4588], ["Mg", 0.9751, 0.3505, 0.5766], ["O", 0.818, 0.3175, 0.051], ["O", 0.7875, 0.0968, 0.0013], ["O", 0.5785, 0.3127, 0.6381], ["Zr", 0.6607, 0.2046, 0.0598], ["Zr", 0.5229, 0.1826, 0.7639], ["Mg", 0.8419, 0.9309, 0.0159], ["Mg", 0.783, 0.5385, 0.4289], ["O", 0.9641, 0.2165, 0.2292], ["O", 0.2264, 0.1156, 0.228], ["O", 0.3258, 0.5108, 0.5896], ["Zr", 0.048, 0.9478, 0.5188], ["O", 0.5359, 0.1653, 0.9411], ["Zr", 0.0352, 0.6158, 0.604], ["Zr", 0.7215, 0.4266, 0.7003], ["O", 0.6686, 0.4014, 0.3805], ["O", 0.0746, 0.4492, 0.6935], ["O", 0.9525, 0.0545, 0.6367], ["O", 0.4425, 0.5674, 0.8097], ["O", 0.3025, 0.9295, 0.1191], ["O", 0.4221, 0.081, 0.6419], ["O", 0.1697, 0.0871, 0.4462], ["O", 0.9948, 0.0041, 0.074], ["Zr", 0.2078, 0.4408, 0.1045], ["Mg", 0.5639, 0.4751, 0.2505], ["O", 0.5867, 0.7838, 0.7234], ["O", 0.7317, 0.9294, 0.6068], ["O", 0.7633, 0.7091, 0.4326], ["O", 0.6578, 0.9026, 0.3294], ["O", 0.508, 0.8228, 0.1279], ["Zr", 0.1101, 0.2197, 0.3308], ["O", 0.8713, 0.9287, 0.8397], ["Mg", 0.2325, 0.7734, 0.8119], ["Zr", 0.4479, 0.6268, 0.6387], ["O", 0.632, 0.3855, 0.8576], ["O", 0.2114, 0.546, 0.2569], ["Zr", 0.4612, 0.4391, 0.9416], ["O", 0.1149, 0.2823, 0.0548], ["O", 0.1966, 0.2378, 0.7261], ["O", 0.1467, 0.6033, 0.4661], ["O", 0.5909, 0.6456, 0.2464], ["Zr", 0.0318, 0.0013, 0.7989], ["O", 0.3556, 0.5546, 0.0559], ["O", 0.1302, 0.8874, 0.8847], ["Zr", 0.8162, 0.2864, 0.3285], ["O", 0.4379, 0.4552, 0.3721], ["Zr", 0.7433, 0.4683, 0.9878], ["O", 0.6731, 0.8359, 0.9478], ["O", 0.1445, 0.8724, 0.3743], ["O", 0.0468, 0.1554, 0.886], ["O", 0.905, 0.9722, 0.4107], ["O", 0.9669, 0.7009, 0.288], ["Zr", 0.2619, 0.1429, 0.5974], ["Zr", 0.225, 0.2366, 0.9118], ["Zr", 0.0424, 0.5129, 0.8659], ["Mg", 0.5272, 0.7191, 0.8732], ["O", 0.0034, 0.7888, 0.5787], ["Mg", 0.2597, 0.4065, 0.7152], ["O", 0.3064, 0.0833, 0.9395], ["O", 0.8531, 0.49, 0.8412], ["O", 0.3942, 0.3153, 0.8155], ["O", 0.8848, 0.4481, 0.3093], ["O", 0.5995, 0.597, 0.9787], ["Zr", 0.2599, 0.451, 0.4206], ["Zr", 0.5867, 0.0711, 0.3153], ["O", 0.3419, 0.7655, 0.6799], ["Zr", 0.5156, 0.7845, 0.3355], ["O", 0.3406, 0.2893, 0.5171], ["O", 0.3756, 0.7997, 0.9335]]}, "structure_after_r2scan": {"lattice_angstrom": [[11.004, -0.112, 0.122], [-0.112, 11.193, 0.1], [0.122, 0.1, 11.508]], "sites_fractional": [["O", 0.468, 0.214, 0.3312], ["O", 0.437, 0.9637, 0.3698], ["O", 0.2097, 0.428, 0.889], ["O", 0.694, 0.1137, 0.737], ["O", 0.8251, 0.2911, 0.651], ["O", 0.1584, 0.7537, 0.134], ["Zr", 0.2761, 0.9604, 0.2977], ["Zr", 0.835, 0.8345, 0.3223], ["Zr", 0.5221, 0.3159, 0.4658], ["O", 0.0965, 0.6563, 0.7846], ["Zr", 0.6634, 0.7277, 0.0898], ["O", 0.6683, 0.1681, 0.4497], ["O", 0.3353, 0.7595, 0.2945], ["Zr", 0.1367, 0.6994, 0.31], ["Zr", 0.9572, 0.1748, 0.0559], ["O", 0.1209, 0.338, 0.4683], ["Mg", 0.9381, 0.5608, 0.1775], ["Zr", 0.4487, 0.9842, 0.9975], ["O", 0.8879, 0.5179, 0.5682], ["O", 0.6356, 0.5646, 0.6183], ["Mg", 0.6824, 0.7564, 0.5751], ["Mg", 0.4495, 0.9047, 0.6697], ["Zr", 0.6933, 0.9319, 0.7839], ["O", 0.5071, 0.9812, 0.8167], ["O", 0.5899, 0.3886, 0.0881], ["O", 0.2348, 0.3323, 0.2669], ["Zr", 0.3397, 0.7328, 0.1085], ["O", 0.3477, 0.32, 0.0471], ["O", 0.5114, 0.0906, 0.143], ["O", 0.5101, 0.7501, 0.5065], ["Mg", 0.3626, 0.2193, 0.1919], ["O", 0.7953, 0.5936, 0.0922], ["O", 0.0517, 0.5194, 0.0478], ["O", 0.7154, 0.1795, 0.2251], ["Zr", 0.793, 0.117, 0.5801], ["O", 0.1689, 0.9801, 0.6598], ["Mg", 0.1399, 0.9172, 0.0519], ["O", 0.801, 0.8309, 0.1484], ["O", 0.9169, 0.2223, 0.4557], ["Mg", 0.9789, 0.348, 0.5775], ["O", 0.8224, 0.3214, 0.0406], ["O", 0.7871, 0.0973, 0.0071], ["O", 0.5807, 0.3118, 0.6366], ["Zr", 0.659, 0.2076, 0.0584], ["Zr", 0.5226, 0.1788, 0.7644], ["Mg", 0.8417, 0.9331, 0.0145], ["Mg", 0.7961, 0.5451, 0.421], ["O", 0.964, 0.2184, 0.2307], ["O", 0.2191, 0.1127, 0.2322], ["O", 0.3256, 0.5119, 0.5874], ["Zr", 0.0452, 0.9407, 0.523], ["O", 0.5441, 0.1547, 0.9381], ["Zr", 0.0401, 0.612, 0.6099], ["Zr", 0.7252, 0.4298, 0.6968], ["O", 0.673, 0.4068, 0.3794], ["O", 0.076, 0.445, 0.695], ["O", 0.9545, 0.0565, 0.6348], ["O", 0.4359, 0.5668, 0.8087], ["O", 0.3047, 0.9299, 0.1241], ["O", 0.4269, 0.0829, 0.635], ["O", 0.1713, 0.0821, 0.4499], ["O", 0.9931, 0.0039, 0.0847], ["Zr", 0.2079, 0.4375, 0.1076], ["Mg", 0.5682, 0.4737, 0.2482], ["O", 0.5921, 0.7813, 0.7255], ["O", 0.7288, 0.935, 0.6069], ["O", 0.7548, 0.7141, 0.4259], ["O", 0.6589, 0.909, 0.3227], ["O", 0.5062, 0.8253, 0.132], ["Zr", 0.1054, 0.2146, 0.3381], ["O", 0.8703, 0.93, 0.841], ["Mg", 0.2316, 0.7779, 0.8178], ["Zr", 0.4487, 0.6281, 0.6404], ["O", 0.6313, 0.3903, 0.8542], ["O", 0.2095, 0.5457, 0.2561], ["Zr", 0.458, 0.4422, 0.9392], ["O", 0.1159, 0.2819, 0.0535], ["O", 0.1994, 0.2271, 0.7289], ["O", 0.1456, 0.6004, 0.4669], ["O", 0.5873, 0.6468, 0.243], ["Zr", 0.0345, 0.0054, 0.7964], ["O", 0.3524, 0.5557, 0.0551], ["O", 0.1245, 0.8903, 0.8881], ["Zr", 0.8169, 0.2885, 0.3295], ["O", 0.4411, 0.4554, 0.3723], ["Zr", 0.7445, 0.4712, 0.9804], ["O", 0.658, 0.847, 0.9501], ["O", 0.1405, 0.8659, 0.3804], ["O", 0.0466, 0.152, 0.8925], ["O", 0.9073, 0.9682, 0.4113], ["O", 0.959, 0.6968, 0.2878], ["Zr", 0.2625, 0.1399, 0.5961], ["Zr", 0.2279, 0.2332, 0.9137], ["Zr", 0.0482, 0.5079, 0.866], ["Mg", 0.5177, 0.7197, 0.8711], ["O", 0.9942, 0.782, 0.5873], ["Mg", 0.2632, 0.4003, 0.7126], ["O", 0.3067, 0.0791, 0.9463], ["O", 0.8564, 0.4946, 0.8349], ["O", 0.397, 0.3095, 0.819], ["O", 0.8932, 0.4498, 0.3039], ["O", 0.5968, 0.5998, 0.9729], ["Zr", 0.2616, 0.4507, 0.4195], ["Zr", 0.5846, 0.0767, 0.3131], ["O", 0.344, 0.7658, 0.6881], ["Zr", 0.5177, 0.784, 0.3386], ["O", 0.3428, 0.2918, 0.5216], ["O", 0.3711, 0.7993, 0.9418]]}, "notes_on_the_results": {"known_limit": "Against 12 measured cases on GaN and SiC, ten of this method's conduction edges were within about 0.8 eV, as often high as low. MgO's was about 3 eV too low, and that of an oxide of Al and Ti 1.5 eV too high. So a change in the barrier for electrons between insulators was no better than predicting none. "}, "run_times": ["r²SCAN and HSE06 on the channel's crystal in our DFT code (4 atoms): 11 s on 16 vCPUs (Intel Xeon).", "melt, quench and vibrations of the glass with PET-MAD, 6 runs (108 atoms): 1,157 to 1,258 s each on 4 vCPUs (Intel Xeon).", "r²SCAN relaxation of the glass in our DFT code, 6 runs (108 atoms): 94 to 515 s each on 16 vCPUs (AMD EPYC, Intel Xeon).", "levels of the glass in our DFT code, once with HSE06 and twice with dielectric-dependent PBE0, 6 runs (108 atoms): 250 to 481 s each on 16 vCPUs (AMD EPYC).", "melt and quench of the insulator on the channel with PET-MAD, 10 runs (285 atoms): 736 to 1,942 s each on 16 vCPUs (AMD EPYC, Intel Xeon).", "r²SCAN relaxation of the stack in our DFT code, 10 runs (375 atoms): 275 to 1,106 s each on 16 vCPUs (AMD EPYC, Intel Xeon)."]}